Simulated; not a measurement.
{"formula": "Ni15Zn4Sn", "space_group": "P4/mmm", "property": "orbital make-up of the electronic states", "method": {"name": "r²SCAN, with Löwdin's projections of the states", "program": "our DFT code", "known_error": "In our tests on 61 crystals, our DFT code and VASP agreed within 0.05 eV on a centre and 1 point on a share nine times in ten, but another choice of orbitals often changes a share by 10 to 60% of itself, and typically moves a centre by 0.1 eV, or by 0.3 for an early metal's d and 0.7 for a metal's p."}, "notes": ["Our DFT code projects the states on free atoms' orbitals, made orthogonal by Löwdin's method, and our own script averages over energy, so counts and shares are approximate.", "A shell's centre is the mean energy of the middle 80% of its filled states, over all its element's atoms, and its marks are the means around their 10% and 90% points. Its count includes its share of the bonds, so a formally empty shell has one too.", "In our tests against measurement (in arXiv:1505.05245 and arXiv:2007.11150), r²SCAN put the d states of Zn and Cd 1.6 to 3.2 eV too high.", "Energies are from the Fermi level, and states are counted down to −12 eV, or −17 for Zn 3d, Sn 5s and Sn 5p. A shell may have gaps between its marks, so its centre is a mean and needn't be a level. Weight in a distant band can pull a mark far out, and the centre too.", "Densities of states are of both spins, and are converged to about 5%, except beside narrow peaks and in dips. Those at the Fermi level are averaged over about 0.1 eV, so beside a steep edge they take in its tail.", "The rest of the states lies in shells that aren't named, such as most elements' outer s, or in no orbital, as between the atoms. Most metals' empty p shells aren't projected on, so their neighbours' counts and shares take in part of that weight.", "These states are calculated without spin–orbit coupling, which would split Sn 5p.", "The remaining notes are on the crystal's structure and ground state.", "r²SCAN can give a metal moments that are too large, or that the real one lacks, and can choose the wrong order."], "caution": "The crystal's structure or ground state is in some doubt; see the notes after the results.", "values": {"filled_shells": {"Ni 3d": {"electrons_per_atom": 8.9, "centre_eV": -1.87, "lower_mark_eV": -3.6, "upper_mark_eV": -0.6}, "Zn 3d": {"electrons_per_atom": 10.0, "centre_eV": -7.24, "lower_mark_eV": -7.5, "upper_mark_eV": -6.5}, "Sn 5s": {"electrons_per_atom": 1.5, "centre_eV": -8.67, "lower_mark_eV": -10.9, "upper_mark_eV": -3.0}, "Sn 5p": {"electrons_per_atom": 3.0, "centre_eV": -4.68, "lower_mark_eV": -7.5, "upper_mark_eV": -2.0}}, "states_at_the_fermi_level_per_eV_per_atom": 0.65, "mean_states_per_eV_per_atom_in_ranges_from_the_fermi_level": {"−1.5 to 0 eV": 2.06, "−0.3 to 0 eV": 0.74, "0 to 0.3 eV": 0.63, "0 to 1.5 eV": 0.45}, "shares_at_the_fermi_level_percent": {"Ni 3d": 80, "Sn 5p": 1, "Sn 5s": 1, "Zn 3d": 1, "the rest": 18}, "states_at_the_fermi_level_per_eV_per_atom_of_its_element": {"Ni 3d": 0.69, "Zn 3d": 0.022, "Sn 5s": 0.096, "Sn 5p": 0.18}}, "structure": {"cell": {"a": 3.585, "c": 17.642}, "sites": [["Ni", "1a", 0, 0, 0], ["Ni", "2e", 0, 0.5, 0.5], ["Ni", "2g", 0, 0, 0.2055], ["Ni", "2g", 0, 0, 0.402], ["Ni", "4i", 0, 0.5, 0.1081], ["Ni", "4i", 0, 0.5, 0.304], ["Zn", "2h", 0.5, 0.5, 0.2064], ["Zn", "2h", 0.5, 0.5, 0.402], ["Sn", "1c", 0.5, 0.5, 0]], "relaxed_in": "r²SCAN", "starting_structure": "a calculated one from the Alexandria database"}, "ground_state": {"method": "r²SCAN", "program": "our DFT code", "energy_above_hull_meV_per_atom": 26, "magnetic_order": "ferromagnetic", "kind_of_order_is_decided_in_this_method": false}, "notes_on_the_results": {"notes": ["Within 1.5 eV of the Fermi level the density of states, per eV and atom and averaged over about 0.1 eV, is highest (2.90) at −1.30 eV. It stays above half of that from −1.78 to −0.43 eV, which reaches beyond those 1.5 eV. Within 1.5 eV of the Fermi level it is lowest (0.27) at +1.05 eV.", "The remaining notes are on the crystal's structure and ground state.", "The magnetic order is undecided, since the lowest states are too close to rank with confidence."]}, "run_times": {"this_property": ["Our DFT code, r²SCAN single point with density of states (20 atoms, 300 k-points, 1,296-point k-mesh for the density of states, spin-polarised): 4.6 min on 16 vCPUs (Intel Xeon)."]}}